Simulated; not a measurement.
{"formula": "CaInVF6", "space_group": "P312", "property": "effective masses", "method": {"name": "r²SCAN+U without spin–orbit coupling or phonons, as the bare bands' conductivity masses, averaged over each edge's carriers at 300 K", "program": "The DFT code and BoltzTraP2 26.3.1"}, "notes": ["A carrier's mass is the harmonic mean over directions.", "The distance to the next band is the least at one k-point, among the states within 0.1 eV of the edge.", "A density-of-states mass is that of one band with both spins which would hold as many carriers.", "Spin–orbit coupling on its heavy atoms can change the masses markedly.", "The moments are held in their order, which a real crystal may have lost at 300 K. Another order, even of nearly the same energy, can halve or double a heavy mass.", "Values are capped at 50 mₑ. A heavier mass is only rough, and the interpolation's noise can make it far too light.", "These masses can depend strongly on the U, and with the same U two codes differed by a quarter in one of our tests. Real carriers in such a crystal may hop as small polarons, which are left out.", "Coordinates of k are in the reciprocal axes of the conventional cell.", "The remaining notes are on the crystal's structure and ground state.", "In our tests on five chlorides and bromides, the gap in r²SCAN with a U was up to 1.5 eV too narrow. We have tested no fluoride, whose gap may be several eV too narrow.", "r²SCAN+U can choose the wrong magnetic order, or give one to a crystal that really has none."], "caution": "Some of these results are doubtful; see the notes after them.", "structure": {"cell": {"a": 5.712, "c": 5.647}, "sites": [["Ca", "1a", 0, 0, 0], ["In", "1d", "1/3", "2/3", 0.5], ["V", "1e", "2/3", "1/3", 0], ["F", "6l", 0.3732, 0.0576, 0.8089]], "relaxed_in": "r²SCAN+U (U = 1 eV on V)", "starting_structure": "a calculated one from the Alexandria database"}, "values": {"electron_mass_mₑ": "over 50", "electron_masses_by_direction_mₑ": {"in the ab plane": "over 50", "along c": "over 50"}, "electron_density_of_states_mass_mₑ": 24, "effective_density_of_conduction_states_at_300_K_per_cm3": 3e+21, "conduction_bottom_at": "near k = (0.67, −0.33, 0.1)", "distance_to_the_next_conduction_band_of_its_spin_eV": 1.6, "distance_to_the_conduction_bottom_of_the_other_spin_eV": 1.2, "hole_mass_mₑ": 2.9, "hole_masses_by_direction_mₑ": {"in the ab plane": 3.6, "along c": 2.1}, "hole_density_of_states_mass_mₑ": 2.6, "effective_density_of_valence_states_at_300_K_per_cm3": 1.1e+20, "valence_top_at": "near k = (0.67, −0.33, 0.1)", "distance_to_the_next_valence_band_of_its_spin_eV": 0.18, "distance_to_the_valence_top_of_the_other_spin_eV": 0.81}, "ground_state": {"method": "r²SCAN+U", "program": "dft", "energy_above_hull_meV_per_atom": 83, "magnetic_order": "ferromagnetic", "kind_of_order_is_decided_in_this_method": false}, "notes_on_the_results": {"notes": ["Electrons, whose edge lies at a point near k = (0.67, −0.33, 0.1): 420 mₑ in the ab plane and 72 along c, with a harmonic mean of 160. Their density-of-states mass, that of one band with both spins which would hold as many carriers as all their valleys do, is 24.2 mₑ. At the edge's own wavevector, the next band of its spin lies 1.96 eV higher. Among the states within 0.1 eV of the edge, that vertical distance falls to about 1.60 eV. The other spin's edge lies about 1.20 eV higher.", "The gap of these bands, 1.68 eV, is well under HSE06's, 3.24, but HSE06 can overstate the gaps of such compounds, so either may be the nearer.", "The remaining notes are on the crystal's structure and ground state.", "The magnetic order is undecided, since the lowest states are too close to rank with confidence.", "The gap depends on the order: in r²SCAN+U and on the same k-points, another state, with opposed spins and no net moment, has a gap that is 0.13 eV wider."], "on_the_method": {"known_error": "We have no test on magnets or on bands as narrow as its electrons', whose masses depend strongly on the functional and the U, and whose real carriers often hop as small polarons."}}, "run_times": {"this_property": ["r²SCAN+U single point with band energies, 4 runs (9 atoms, 384 k-points, spin-polarised): from 18 s (bands at 54 k-points) to 45 s (bands at 320 k-points) on 16 vCPUs (AMD EPYC), summing to 2.0 min.", "r²SCAN+U single point with band energies, 2 runs (9 atoms, 384 k-points, spin-polarised): 37 s (bands at 5 k-points) and 38 s (bands at 1 k-point) on 4 vCPUs (AMD EPYC).", "BoltzTraP2, band interpolation and Boltzmann transport (9 atoms, 3 bands, 157 irreducible k-points): 5 s on 4 vCPUs (AMD EPYC).", "Together these used 37 vCPU-minutes."]}}